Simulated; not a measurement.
{"step": "CH3N* → CH3* + N*", "face": "HfSi(210)", "about": "Part of a network of reactions for the thermal atomic layer deposition of HfSi on itself. The slab was cut from the crystal at rev-vdW-DF2's lattice (a = 6.878, b = 3.778, c = 5.234 Å), and is 6.0 Å thick, with its lowest 42% of atoms held and Si outermost. In rev-vdW-DF2 it had the lowest surface energy of 39 endings of 9 low-index faces that aren't polar, each in its smallest cell, at chemical potentials midway between those of the film's equilibria with its two neighbouring solids. In rev-vdW-DF2's tests of this slab with Cl, CO and an adatom, a finer k-mesh than the energies' moved an energy of adsorption by up to 0.004 eV (0.2%), a wider cell (where the site was the same) by 0.009 eV (0.5%), and more held layers by 0.07 eV (4.1%), where the percentages are of those energies' mean size.", "method": "Plane-wave PAW DFT in our DFT code. rev-vdW-DF2 made the structures and vibrations, from starts that learned potentials proposed, and r²SCAN+rVV10, optB88-vdW and RPBE are single points on those structures. optB88-vdW is close kin to rev-vdW-DF2, so their agreement shows little, and RPBE has no dispersion, so it binds large fragments too weakly. A star marks what is adsorbed. Each fragment is alone in its cell on a clean face, where a film that grows is crowded and rough. Energies are electronic, with no zero-point energy unless they say so. The slab is Hf24Si24, with its lowest 20 atoms held, in a cell of 1.07 nm² by 22.5 Å, with a dipole correction. Its k-mesh is 2×2 shifted for structures and 3×3 for energies, which are extrapolated from a Gaussian smearing of 0.2 eV. Each energy had a search for lower electronic states. rev-vdW-DF2's also tested for a magnet, and the other methods have spin only where it found one. Wavenumbers are with the slab held still, so by the reduced mass the stretch of a bond to one of its atoms is too low, by up to about half where that atom is much the lighter. Reactants and products are each at their lowest found, and apart, from runs that aren't among those timed here. Atoms count as bonded within 1.22 times the sum of their covalent radii plus 0.1 Å, and hollows of different stacking aren't told apart.", "search": "The learned potential PET-MAD began 18 scans and 40 guesses with the bonds half made, and refined the lowest, which it also tried at 24 other places. Another learned potential climbed from 32 copies of the lowest tops. DFT tried 4 of the lowest paths, and a lower one may exist. Moves between sites and conformers are taken to be faster than the step. One calculator jumped between all these structures, which is the likely cause of any warning on its trajectory's energy.", "known_errors": ["Against 15 barriers of small molecules on Ru, Rh, Ir and NiAl, derived from measurements (three are those of functionals that match molecular beams, one of them RPBE), the mean absolute error was 0.41 eV (46% of the mean size) in rev-vdW-DF2, 0.50 (55%) in r²SCAN+rVV10, 0.35 (39%) in optB88-vdW and 0.16 (18%) in RPBE. On average rev-vdW-DF2 put the 7 from the gas 0.56 eV (77%) too low, the 5 splittings on the surface 0.29 eV (31%) too low and the 3 recombinations 0.28 eV (22%) too high. In rev-vdW-DF2, 29 differences between them of over 0.2 eV (0.87 on average) were 58% off, and 86% had the right sign. So rev-vdW-DF2 missed our pass mark (0.2 eV and 25%, with differences under 50% off and 85% right in sign). RPBE met it. Trends between faces are barely tested. No measured case had a halogen, a precursor or a large ligand, or was on Mo or a silicide.", "A random 162 steps were searched again on PET-MAD alone, about three times as hard and from another seed. In rev-vdW-DF2 its top was over 0.1 eV lower (about 14% of a typical barrier) in 24, and that much higher in 11. Only 10 of the lower ones were converged saddles that lead to the products, and those were at most 0.5 eV lower.", "As a test of the program alone, VASP made r²SCAN+rVV10 single points on the same structures for 1099 steps of smaller fragments without spin. Its barriers differed from our DFT code's by a mean 0.004 eV (0.6% of their mean size), and by at most 0.03."], "outcome": "The top is a saddle that was converged on DFT's forces, with a negative curvature along its mode. DFT relaxations from its two sides gave the structures before and after it. Those could stop at 0.05 eV/Å, so either may be a shelf and no true minimum.", "top_above_the_reactants_eV": {"rev-vdW-DF2": 1.67, "r²SCAN+rVV10": 1.79, "optB88-vdW": 1.64, "RPBE": 1.73, "range": "0.15 eV, 9% of their mean size (0.15 eV without RPBE)"}, "reaction_energy_eV": {"rev-vdW-DF2": 0.25, "r²SCAN+rVV10": 0.21, "optB88-vdW": 0.27, "RPBE": 0.41, "range": "0.20 eV, 70% of their mean size (0.06 eV without RPBE)", "signs": "agree"}, "rates": {"about": "By transition-state theory, at kT/h over the highest in free energy of the top and the two sides, with no tunnelling, diffusion or count of equivalent paths. Where two fragments meet, a constant is per site, and is to be multiplied by both coverages. The adsorbate's atoms vibrate harmonically on a rigid slab, with imaginary modes and those under 50 cm⁻¹ raised to that, which understates the entropy of what is loosely bound.", "°C": [200, 300, 400], "forward": {"rev-vdW-DF2_zero_point_change_to_the_top_eV": -0.13, "rev-vdW-DF2_prefactor_over_the_top_at_300_°C_per_s": "1.2e+13", "log10_rate_constant_per_s": {"rev-vdW-DF2": [-3.5, -0.5, 1.6], "r²SCAN+rVV10": [-4.7, -1.5, 0.7], "optB88-vdW": [-3.1, -0.2, 1.8], "RPBE": [-4.1, -1.0, 1.2], "range": [1.6, 1.3, 1.1], "range_without_RPBE": [1.6, 1.3, 1.1]}}, "backward": {"rev-vdW-DF2_zero_point_change_to_the_top_eV": -0.03, "rev-vdW-DF2_prefactor_over_the_top_at_300_°C_per_s": "3.6e+13", "log10_rate_constant_per_s": {"rev-vdW-DF2": [-1.3, 1.3, 3.2], "r²SCAN+rVV10": [-3.0, 0.0, 2.1], "optB88-vdW": [-0.8, 1.8, 3.6], "RPBE": [-0.2, 2.2, 4.0], "range": [2.8, 2.2, 1.9], "range_without_RPBE": [2.2, 1.8, 1.5]}}}, "in_rev-vdW-DF2": {"apart": {"CH3N*": "N to 2 Hf and 1 Si", "CH3*": "C to 2 Hf and 1 Si; H to 1 Hf (×2)", "N*": "N to 2 Hf and 1 Si"}, "along_the_path": {"before": {"eV_against_the_top_on_the_structures_mesh": -1.67, "parting_C1–N5_Å": 1.48, "bonded": "N to 2 Hf and 1 Si"}, "top": {"eV_against_the_top_on_the_structures_mesh": 0.0, "parting_C1–N5_Å": 2.14, "bonded": "C to 1 Hf; N to 2 Hf and 1 Si"}, "after": {"eV_against_the_top_on_the_structures_mesh": -1.13, "parting_C1–N5_Å": 3.05, "bonded": "C to 1 Hf; N to 2 Hf and 1 Si"}}, "at_the_top": {"bonds_to_the_slab_Å": {"C1–Hf(s)": [2.52], "N5–Si(s)": [1.77], "N5–Hf(s)": [2.06, 2.13]}, "own_bonds_Å": {"C1–H2": 1.09, "C1–H3": 1.1, "C1–H4": 1.1}, "bader_charge_e": -1.7, "bader_charges_e": {"C1": -0.2, "H2": 0.06, "H3": 0.03, "H4": 0.03, "N5": -1.62}, "work_function_eV": {"clean": 4.4, "with_it": 4.29}, "d_band_centre_of_the_bonded_atoms_when_clean_eV": 1.42, "largest_move_of_a_slab_atom_Å": 0.23, "wavenumbers_cm-1": "456i 106 147 223 290 467 470 611 672 984 1328 1389 2938 3064 3127", "structure_Å": "C1 0.00 0.00 2.15; H2 0.91 -0.11 2.74; H3 -0.62 -0.91 2.16; H4 -0.54 0.94 2.36; N5 1.42 0.05 0.55; Hf(s) -0.44 0.16 -0.32; Hf(s) 2.49 -1.21 -0.80; Si(s) 1.84 1.69 0.02"}}, "run_times": ["a search for a fragment's poses with the learned potential PET-MAD (53 atoms): 108 s on 16 vCPUs (AMD EPYC).", "a search for a step's saddles with the learned potential PET-MAD (53 atoms): 408 s on 16 vCPUs (Intel Xeon).", "rev-vdW-DF2 search for a saddle and its ends in our DFT code, with the learned potential PET-MAD choosing the steps, 2 runs (53 atoms): 824 to 899 s each on 16 vCPUs (AMD EPYC, Intel Xeon).", "rev-vdW-DF2 relaxation of a slab in our DFT code (48 atoms): 69 s on 16 vCPUs (Intel Xeon).", "rev-vdW-DF2 single point on a slab in our DFT code, with a search for lower electronic states, 3 runs (48 to 53 atoms): 25 to 564 s each on 16 vCPUs (Intel Xeon).", "r²SCAN+rVV10 single point on a slab in our DFT code, with a search for lower electronic states, 2 runs (48 to 53 atoms): 90 to 111 s each on 16 vCPUs (AMD EPYC).", "optB88-vdW single point on a slab in our DFT code, with a search for lower electronic states, 2 runs (48 to 53 atoms): 43 to 50 s each on 16 vCPUs (AMD EPYC).", "RPBE single point on a slab in our DFT code, with a search for lower electronic states, 2 runs (48 to 53 atoms): 24 to 42 s each on 16 vCPUs (AMD EPYC).", "searches for saddles and their ends with a learned potential, and not DFT (53 atoms): 32 s on one shared H100.", "rev-vdW-DF2 force constants of an adsorbate by finite differences in our DFT code (53 atoms): 396 s on 16 vCPUs (AMD EPYC)."]}